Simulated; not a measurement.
{"formula": "TaBr5", "space_group": "C2/m", "property": "spin–orbit splittings at the band edges", "method": {"name": "r²SCAN with spin–orbit coupling", "program": "dft", "known_error": "In our tests on 11 semiconductors with no atom heavier than tellurium, r²SCAN's split-off energies were typically 5% under the measured ones (in Carrier and Wei, arXiv:cond-mat/0403409), while its gaps are usually too narrow, and its spin splittings have had only one test against measurement (Sakano et al., arXiv:1205.3005)."}, "notes": ["The bands, and so the gap, were made self-consistent with spin–orbit coupling, with no atom moved.", "The crystal has an inversion, which with time reversal keeps every level twofold, so no band's spins are split.", "Coordinates of k are in the reciprocal axes of the conventional cell.", "The remaining notes are on the crystal's structure and ground state.", "In a crystal of molecules, the gap in r²SCAN+rVV10 was typically 35 to 45% narrower than by G₀W₀ in our tests."], "values": {"r²SCAN_gap_without_the_coupling_eV": 2.21, "r²SCAN_gap_with_the_coupling_eV": 2.12, "valence_top_at": "Γ", "conduction_bottom_at": "zone-boundary point k = (1, 0, 0)", "valence_spin_splitting_meV": 0, "valence_spin_splitting_coefficient_α_eV_Å": 0, "conduction_spin_splitting_meV": 0, "conduction_spin_splitting_coefficient_α_eV_Å": 0}, "structure": {"cell": {"a": 19.376, "b": 18.675, "c": 6.13, "beta": 90.54}, "sites": [["Ta", "4g", 0, 0.1107, 0], ["Ta", "8j", 0.1668, 0.3893, 0.4869], ["Br", "4i", 0.0525, 0, 0.2326], ["Br", "4i", 0.2808, 0, 0.7426], ["Br", "4i", 0.3857, 0, 0.2843], ["Br", "8j", 0.056, 0.1934, 0.248], ["Br", "8j", 0.0635, 0.4013, 0.2499], ["Br", "8j", 0.1033, 0.0984, 0.7692], ["Br", "8j", 0.1109, 0.307, 0.7332], ["Br", "8j", 0.2228, 0.3068, 0.2417], ["Br", "8j", 0.2297, 0.0984, 0.2765]], "relaxed_in": "r²SCAN+rVV10", "starting_structure": "a measured one from the Crystallography Open Database"}, "ground_state": {"method": "r²SCAN+rVV10", "program": "dft", "energy_above_hull_meV_per_atom": 0, "magnetic_order": "none"}, "notes_on_the_results": {"notes": ["Without the coupling, neither edge is a threefold level that lies clear of the other bands, so no split-off energy is given."]}, "run_times": {"this_property": ["r²SCAN single point (36 atoms, 8 k-points): 10 s on 4 vCPUs (AMD EPYC).", "r²SCAN single point (36 atoms, 40 k-points): 25 s on 16 vCPUs (Intel Xeon).", "r²SCAN single point with band energies, 2 runs (36 atoms, 8 k-points): 32 s (bands at 29 k-points) and 52 s (bands at 56 k-points) on 16 vCPUs (Intel Xeon).", "r²SCAN+SOC single point with band energies (36 atoms, 8 k-points, with a search for the band edges over many further k-points): 32 s on 16 vCPUs (Intel Xeon).", "Together these used 38 vCPU-minutes."]}}